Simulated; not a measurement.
{"formula": "PbTiO3", "space_group": "P4mm", "property": "self-trapping of a carrier as a small polaron", "of": {"carrier": "hole"}, "method": {"name": "r²SCAN supercell at one k-point, searched from several distortions in PBEsol, with the carrier's self-interaction avoided by taking its energy from an orbital of the distorted, neutral cell and its forces from a run with a twentieth of it, and corrected for the cell's size", "program": "VASP 6.6.1, with our DFT code for the permittivities, and pydefect 0.10.1 for the correction", "known_error": "In 34 cases in oxides and halides, of which only three were free holes, it agreed with measurement on whether a carrier traps itself."}, "notes": ["A starting distortion around a single atom was calculated for O and Pb, and for no other element.", "The values leave out spin–orbit coupling.", "The remaining notes are on the crystal's structure and ground state.", "The gap in r²SCAN is typically 20 to 30% too narrow, by our tests."], "caution": "The crystal's structure or ground state is in some doubt; see the notes after the results.", "values": {"trapping_energy_eV": 0.0}, "structure": {"cell": {"a": 3.842, "c": 4.486}, "sites": [["Pb", "1a", 0, 0, 0], ["Ti", "1b", 0.5, 0.5, 0.4515], ["O", "1b", 0.5, 0.5, 0.8397], ["O", "2c", 0.5, 0, 0.3486]], "relaxed_in": "r²SCAN", "starting_structure": "a measured one from the Crystallography Open Database"}, "ground_state": {"method": "r²SCAN", "program": "our DFT code", "energy_above_hull_meV_per_atom": 0, "magnetic_order": "none"}, "notes_on_the_results": {"notes": ["The supercell has 60 atoms, and its images lie 9.7 Å apart. In that cell, at one mean-value k-point, away from Γ, VASP relaxed five starting distortions with PBEsol, in which none bound the hole, and then the likeliest that hadn't stayed localised with r²SCAN. In r²SCAN, at that k-point, the undistorted cell's highest filled orbital is 61% on O and 34% on Pb, counting only what lies within spheres about the atoms.", "No self-trapped hole was found. Held on a single Pb (one with 4 O neighbours), it costs 0.24 eV more than a free hole at the valence-band top, and is on the verge of spreading out. So the trapping energy is given as 0. A large polaron, wider than the cell, isn't ruled out.", "The remaining notes are on the crystal's structure and ground state.", "Its cell's c ends 8% longer than in the measured structure from which it began, which is beyond the usual error."]}, "run_times": {"this_property": ["Our DFT code, r²SCAN single point, 2 runs (5 atoms): 3 s (150 k-points) and 5 s (588 k-points) on 4 vCPUs (AMD EPYC).", "Our DFT code, r²SCAN DFPT Γ-point phonons, permittivity and Born charges with their ground state (5 atoms, 150 k-points, further k-points of its own for the field's response): 19 s on 4 vCPUs (Intel Xeon 6975P-C).", "pydefect, finite-size charge corrections, 5 runs: 3 to 4 s each on 4 vCPUs, summing to 19 s."]}}